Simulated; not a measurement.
{"formula": "Sr2Ir2Ga", "space_group": "C2/c", "property": "relaxed structure and formation energy", "method": {"name": "r²SCAN", "program": "our DFT code", "known_error": "On alloys and other crystals with few anions or none in our tests, it missed measured formation enthalpies by 0.05 eV per atom and volumes by 1.5% on average. Its competing phases and elements may have used one too. Put on one zero, their energies agreed within 0.13 meV per atom in nine of ten, but about one magnetic run in fifty ended in another state."}, "notes": ["A learned potential took the relaxation's first steps, and DFT finished it. No distortion of lower symmetry was looked for, except any that an order of spins or orbitals brings, so the crystal may be unstable against one.", "The values with spin–orbit coupling rest on a further run, with no atom moved. All the others leave it out. In our tests on six compounds, our DFT code and VASP differed by 0.01 eV per atom on average in the coupling's effect on the formation energy.", "The hull is built from a list of measured and predicted phases of these elements, in the same method. Most of those were relaxed by a learned potential and then loosely by DFT, which in a few left the potential's cell as it was.", "In our tests the cohesive energies of 22 transition metals missed by 0.4 eV per atom on average, and a compound carries its elements' errors in proportion.", "The states at the Fermi level are averaged over about 0.1 eV.", "The formation energy is relative to fcc Sr (ferromagnetic in r²SCAN, unlike the real metal; the moments lower that metal by about 8 meV per Sr atom), fcc Ir and α-Ga.", "Our list of phases has no other structure of this formula, so none was compared."], "structure": {"cell": {"a": 10.042, "b": 6.056, "c": 7.723, "beta": 101.36}, "sites": [["Sr", "8f", 0.1466, 0.1382, 0.1402], ["Ir", "8f", 0.1391, 0.3521, 0.5098], ["Ga", "4e", 0, 0.5756, 0.25]], "relaxed_in": "r²SCAN", "before_relaxation": {"source": "a calculated one from the Open Quantum Materials Database", "space_group": "C2/c", "cell": {"a": 10.127, "b": 6.084, "c": 7.779, "beta": 101.35}, "sites": [["Sr", "8f", 0.1468, 0.1378, 0.1411], ["Ir", "8f", 0.1391, 0.3523, 0.5096], ["Ga", "4e", 0, 0.5768, 0.25]]}}, "values": {"formation_energy_eV_per_atom": -0.502, "energy_above_hull_meV_per_atom": 7, "cohesive_energy_eV_per_atom": 4.64, "band_gap_eV": 0.0, "states_at_fermi_level_per_eV_per_atom": 0.47, "unenhanced_sommerfeld_coefficient_mJ_per_K2_per_mol_of_atoms": 1.1, "density_g_per_cm3": 9.08, "volume_Å3_per_atom": 23.02, "magnetic_order": "none", "formation_energy_with_spin_orbit_eV_per_atom": -0.48, "band_gap_with_spin_orbit_eV": 0.0, "states_at_fermi_level_with_spin_orbit_per_eV_per_atom": 0.55, "dimensions_of_bonding": 3, "is_polar": false, "nearest_neighbours_Å": {"Ir–Ga": 2.57, "Sr–Ir": 3.11}, "neighbours": {"Sr": "6 Ir at 3.11 to 3.24 Å, 4 Ga at 3.22 to 3.87 Å and 5 Sr at 3.55 to 3.87 Å", "Ir": "2 Ga at 2.57 and 2.59 Å, 1 Ir at 2.58 Å and 6 Sr at 3.11 to 3.24 Å", "Ga": "4 Ir (2 at 2.57 and 2 at 2.59 Å) and 8 Sr at 3.22 to 3.87 Å"}, "shortest_distances_of_other_pairs_Å": {"Ga–Ga": 3.97}, "lowest_mixture_of_other_formulas": [{"formula": "SrIrGa", "space_group": "P4/nmm", "share_of_atoms": 0.6, "formation_energy_eV_per_atom": -0.608, "structure_is_from": "OQMD"}, {"formula": "SrIr", "space_group": "P6_3/mmc", "share_of_atoms": 0.4, "formation_energy_eV_per_atom": -0.361, "structure_is_by_analogy": true}], "energy_above_that_mixture_meV_per_atom": 7}, "notes_on_the_results": {"notes": ["The relaxed crystal is itself among the listed phases, one from OQMD.", "No lower state came from starting with parallel or opposed spins."]}, "run_times": {"relaxation_and_ground_state": ["The learned potential PET-MAD, first guess at the structure, which DFT may not use (10 atoms): 16 s on 4 vCPUs (AMD EPYC).", "Our DFT code, r²SCAN single point, 2 runs (10 atoms): 16 s (144 k-points, light settings) and 19 s (48 k-points, spin-polarised) on 4 vCPUs (AMD EPYC).", "Our DFT code, r²SCAN single point, 9 runs: from 8 s to 16 s (both of those: 10 atoms, 144 k-points, spin-polarised, light settings) on 16 vCPUs (AMD EPYC), summing to 1.8 min.", "Our DFT code, r²SCAN relaxation (10 atoms, 192 k-points, 5 steps): 16 s on 16 vCPUs (AMD EPYC).", "Our DFT code, r²SCAN single point with band energies (10 atoms, 192 k-points, bands at 283 k-points): 20 s on 16 vCPUs (AMD EPYC).", "Our DFT code, r²SCAN single point with density of states (10 atoms, 90 k-points, 720-point k-mesh for the density of states): 12 s on 16 vCPUs (AMD EPYC).", "Our DFT code, r²SCAN+SOC single point with density of states (10 atoms, 90 k-points, 720-point k-mesh for the density of states): 46 s on 16 vCPUs (AMD EPYC).", "Together these used 58 vCPU-minutes."]}}